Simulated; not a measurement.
{"formula": "Y5Mg5Fe4Al12Si6", "space_group": "P4/mmm", "property": "electric field gradients and quadrupole couplings", "method": {"name": "r²SCAN", "program": "dft", "known_error": "In our tests on 74 crystals, none a known magnet or with a U, 83 quadrupole couplings lay typically 10% from the measured ones, but small ones can be far off, and in four salts with nearly degenerate d orbitals Fe's Mössbauer splittings were mostly 1.6 to 3 times too large."}, "notes": ["The gradients are for atoms at rest. Vzz is the tensor's principal value of largest size. A coupling is the size of eQVzz/h, for the isotope's tabulated quadrupole moment Q (Stone, IAEA, INDC(NDS)-0833, 2021). A site's number counts its element's sites in the structure's order.", "The gradients are those of the magnetic state, whose order, uneven filling of the orbitals or slight distortion can give a site a gradient or an asymmetry that the structure's symmetry forbids. Where it makes a site's atoms differ, the largest is given. An NQR line leaves out the hyperfine field of that order, which would split it.", "The remaining notes are on the crystal's structure and ground state.", "r²SCAN puts the magnetic metals Cr, Fe and Co too low in energy beside many of their compounds, so one that has been made can seem unstable, most of all where that element is among its competing phases.", "r²SCAN can give a metal moments that are too large, or that the real one lacks, and can choose the wrong order."], "caution": "Some of these results are doubtful; see the notes after them.", "values": {"sites": {"Y1": {"Vzz_1e21_V_per_m2": -3.67, "asymmetry": 0.0}, "Y2": {"Vzz_1e21_V_per_m2": 3.77, "asymmetry": 0.43}, "Mg1": {"Vzz_1e21_V_per_m2": 1.32, "asymmetry": 0.0, "isotope": "25Mg", "quadrupole_coupling_size_MHz": 6.35, "highest_NQR_line_MHz": 1.91}, "Mg2": {"Vzz_1e21_V_per_m2": -1.63, "asymmetry": 0.67, "isotope": "25Mg", "quadrupole_coupling_size_MHz": 7.85, "highest_NQR_line_MHz": 2.19}, "Fe": {"Vzz_1e21_V_per_m2": -3.63, "asymmetry": 0.74}, "Al1": {"Vzz_1e21_V_per_m2": -1.28, "asymmetry": 0.74, "Vzz_axis": "at right angles to c", "isotope": "27Al", "quadrupole_coupling_size_MHz": 4.54, "highest_NQR_line_MHz": 1.25}, "Al2": {"Vzz_1e21_V_per_m2": 2.28, "asymmetry": 0.19, "Vzz_axis": "at right angles to c", "isotope": "27Al", "quadrupole_coupling_size_MHz": 8.08, "highest_NQR_line_MHz": 2.41}, "Si1": {"Vzz_1e21_V_per_m2": -5.34, "asymmetry": 0.76}, "Si2": {"Vzz_1e21_V_per_m2": 4.76, "asymmetry": 0.98}}}, "structure": {"cell": {"a": 11.879, "c": 3.982}, "sites": [["Y", "1a", 0, 0, 0], ["Y", "4n", 0.2528, 0.5, 0], ["Mg", "1d", 0.5, 0.5, 0.5], ["Mg", "4j", 0.2027, 0.2027, 0], ["Fe", "4l", 0.3066, 0, 0], ["Al", "4k", 0.331, 0.331, 0.5], ["Al", "8q", 0.1127, 0.3731, 0.5], ["Si", "2f", 0, 0.5, 0], ["Si", "4m", 0.1914, 0, 0.5]], "relaxed_in": "r²SCAN", "starting_structure": "a calculated one from the Alexandria database"}, "ground_state": {"method": "r²SCAN", "program": "dft", "energy_above_hull_meV_per_atom": 126, "magnetic_order": "antiferromagnetic"}, "notes_on_the_results": {"notes": ["By Löwdin's projections, Al1's p orbital along the axis of Vzz holds 0.82 electrons, and the two across it 0.93 each on average; Al2's p orbital along the axis of Vzz holds 0.74 electrons, and the two across it 0.83 each on average. These counts move charge from anions to cations, so they compare only between sites with like neighbours, and to about 0.03 electron. In our tests an imbalance of under 0.2 electron followed the gradient poorly.", "At Y1, Y2, Mg1, Mg2, Fe, Si1 and Si2, a coarser mesh of k-points may change the gradient by up to a quarter, or by 0.04 × 10²¹ V/m² where it is small.", "Where the asymmetry is near 1, Vzz's sign and axis say little."]}, "run_times": {"this_property": ["r²SCAN single point with electric field gradients, 2 runs (64 atoms, spin-polarised): 68 s (90 k-points) and 99 s (54 k-points) on 16 vCPUs (Intel Xeon).", "r²SCAN single point (64 atoms, 90 k-points, spin-polarised): 2.6 min on 16 vCPUs (Intel Xeon).", "Together these used 86 vCPU-minutes."]}}